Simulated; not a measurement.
{"formula": "Mg0.35Zn0.65WO4", "space_group": "P2/c", "property": "random alloy", "of": {"alloy": "Mg1-xZnxWO4", "x": 0.65}, "method": {"name": "r²SCAN on a special quasirandom cell of 120 atoms, at 0 K and without the entropy of mixing; the gap is HSE06's without spin–orbit coupling, self-consistent on one k-point, plus what a dense mesh adds in the end members, and with degenerate band edges averaged", "program": "The DFT code, and icet 4.0 for the arrangement", "known_error": "In our tests on 35 oxides of early transition metals to which it gave over 4 eV, HSE06's gap was always wider than the measured one, mostly an edge of absorption, by 1.0 eV on average; in 15 alloys, mostly of tetrahedral semiconductors, its bowing was 0.2 eV off on average."}, "notes": ["A point with no name holds a band edge of an end member, and in the alloy may lie on a valley's slope.", "In our tests two codes' mixing energies differed by up to 1.3 meV per atom, which here would be 0.03 eV in the interaction parameter.", "The distances are means over each shared site's 6 nearest atoms.", "The formation energy is relative to hcp Mg, hcp Zn, bcc W and O₂ molecules.", "Coordinates of k are in the reciprocal axes of the conventional cell."], "caution": "Some of these results are doubtful; see the notes after them.", "structure": {"cell": {"a": 4.679, "b": 5.711, "c": 4.916, "beta": 90.52}, "sites": [[{"Mg": 0.35, "Zn": 0.65}, "2e", 0, 0.1767, 0.25], ["W", "2f", 0.5, 0.6829, 0.25], ["O", "4g", 0.2436, 0.1236, 0.598], ["O", "4g", 0.2835, 0.3935, 0.0636]], "relaxed_in": "r²SCAN", "starting_structure": "one between the relaxed MgWO4 and ZnWO4, both begun in the structure of MgWO4, which is a measured one from the Crystallography Open Database"}, "values": {"band_gap_eV": 4.55, "band_gap_with_spin_orbit_eV": 4.54, "gap_type": null, "valence_top_at": "near k = (0.31, 0, −0.3)", "conduction_bottom_at": "zone-boundary point k = (0, 0.5, 0)", "least_direct_gap_eV": 4.59, "gaps_to_the_conduction_edge_at_other_points_eV": {"near k = (0.26, 0.36, −0.25)": 4.82, "Γ": 4.95, "near k = (0.4, 0.29, 0.11)": 4.96}, "bowing_at_this_x_eV": 0.16, "end_members_gaps_in_this_structure_eV": {"MgWO4": 4.87, "ZnWO4": 4.41}, "mixing_energy_meV_per_atom": -0.3, "interaction_parameter_eV_per_shared_site": -0.007, "formation_energy_eV_per_atom": -2.321, "density_g_per_cm3": 7.55, "volume_Å3_per_atom": 10.95, "volume_above_vegards_law_percent": 0.0, "mean_nearest_neighbour_distances_Å": {"Mg–O": 2.09, "Zn–O": 2.1}}, "ground_state": {"method": "r²SCAN", "program": "dft", "energy_above_hull_meV_per_atom": 0}, "notes_on_the_results": {"notes": ["The direct and indirect gaps are too close to tell which is the smaller.", "The structure is the supercell's average, in MgWO4's symmetry, and the atoms lie up to 0.05 Å from its sites. A learned potential took the relaxation's first steps, and DFT finished it."]}, "run_times": {"this_property": ["r²SCAN single point, 3 runs (12 atoms): from 8 s (300 k-points) to 19 s (72 k-points, spin-polarised) on 4 vCPUs, summing to 39 s.", "r²SCAN relaxation (12 atoms, 72 k-points, 7 steps): 10 s on 4 vCPUs (Intel Xeon 6975P-C).", "r²SCAN single point with band energies, 3 runs (12 atoms, 72 k-points): from 5 s (bands at 30 k-points) to 30 s (bands at 163 k-points) on 4 vCPUs, summing to 40 s.", "r²SCAN+SOC single point with band energies (12 atoms, 48 k-points, bands at 14 k-points): 18 s on 4 vCPUs (Intel Xeon Platinum 8488C).", "The learned potential PET-MAD, first guess at the structure, which DFT may not use (12 atoms): 11 s on 4 vCPUs (AMD EPYC).", "r²SCAN single point, 4 runs (12 atoms): from 7 s (80 k-points) to 13 s (72 k-points, spin-polarised) on 4 vCPUs (AMD EPYC), summing to 39 s.", "r²SCAN relaxation (12 atoms, 72 k-points, 7 steps): 11 s on 4 vCPUs (AMD EPYC).", "r²SCAN relaxation (120 atoms, 2×2×2 k-mesh, 5 steps): 65 s on 16 vCPUs (AMD EPYC).", "r²SCAN single point with band energies, 2 runs: 7 s (12 atoms, 72 k-points, bands at 139 k-points) and 59 s (120 atoms, 1 k-point, bands at 12 k-points) on 16 vCPUs (AMD EPYC).", "r²SCAN single point with band energies, 4 runs (12 atoms): from 6 s (72 k-points, bands at 15 k-points) to 8 s (72 k-points, bands at 49 k-points) on 4 vCPUs (AMD EPYC), summing to 26 s.", "The learned potential PET-MAD, relaxations of the shaken end members, with the choice of their supercell (120 atoms): 54 s on 4 vCPUs (Intel Xeon).", "HSE06 single point with band energies, 4 runs (12 atoms, bands at 9 k-points): from 12 s (48 k-points) to 15 s (10 k-points) on 16 vCPUs (AMD EPYC), summing to 55 s.", "icet and the learned potential PET-MAD, search for a special quasirandom structure, and its relaxation to start DFT from (120 atoms): 74 s on 4 vCPUs (Intel Xeon).", "r²SCAN+SOC single point with band energies, 2 runs (12 atoms, 10 k-points, bands at 9 k-points): 11 to 12 s each on 4 vCPUs (AMD EPYC).", "HSE06 single point with unfolded bands (120 atoms, 1 k-point, bands at 9 k-points): 51 min on 16 vCPUs (AMD EPYC).", "Together these used 15 vCPU-hours.", "Of these, the runs added for a random alloy's supercell (methods run: r²SCAN, a learned potential, HSE06, r²SCAN+SOC) used 15 vCPU-hours.", "A calculation may also rest on runs that weren't added for it.", "Its runs, timed or not, include those on its pure end members."]}}